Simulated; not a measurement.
{"formula": "K2(OH)Cl", "space_group": "P2_1/m", "property": "orbital make-up of the electronic states", "method": {"name": "r²SCAN, with Löwdin's projections of the states", "program": "our DFT code", "known_error": "In our tests on 61 crystals, our DFT code and VASP agreed within 0.05 eV on a centre and 1 point on a share nine times in ten, but another choice of orbitals often changes a share by 10 to 60% of itself, and typically moves a centre by 0.1 eV, or by 0.3 for an early metal's d and 0.7 for a metal's p."}, "notes": ["Our DFT code projects the states on free atoms' orbitals, made orthogonal by Löwdin's method, and our own script averages over energy, so counts and shares are approximate.", "A shell's centre is the mean energy of the middle 80% of its filled states, over all its element's atoms, and its marks are the means around their 10% and 90% points. Its count includes its share of the bonds, so a formally empty shell has one too.", "What a shell has below the lowest energy that is counted, as in the 2s bands of N, O and F, is left out, so its count can be short.", "Energies are from the valence-band top, and states are counted down to −12 eV, or −17 for K 3p. A shell may have gaps between its marks, so its centre is a mean and needn't be a level. Weight in a distant band can pull a mark far out, and the centre too.", "The shares of the highest filled and the lowest empty state are means over any states that are degenerate with them. Those within 0.3 eV can differ, since a flatter band nearby can outweigh that state.", "The remaining notes are on the crystal's structure and ground state.", "The gap in r²SCAN is typically 20 to 30% too narrow, by our tests."], "caution": "Some of these results are doubtful; see the notes after them.", "values": {"filled_shells": {"K 3p": {"electrons_per_atom": 6.0, "centre_eV": -11.73, "lower_mark_eV": -12.0, "upper_mark_eV": -11.5}, "O 2p": {"electrons_per_atom": 5.3, "centre_eV": -0.95, "lower_mark_eV": -3.9, "upper_mark_eV": 0.0}, "H 1s": {"electrons_per_atom": 0.3, "centre_eV": -3.84, "lower_mark_eV": -3.9, "upper_mark_eV": -3.8}, "Cl 3p": {"electrons_per_atom": 5.8, "centre_eV": -1.61, "lower_mark_eV": -1.8, "upper_mark_eV": -1.4}}, "shares_within_0.3_eV_of_the_valence_band_top_percent": {"O 2p": 93, "Cl 3p": 3, "the rest": 5}, "shares_within_0.3_eV_of_the_conduction_band_bottom_percent": {"H 1s": 3, "O 2p": 1, "Cl 3p": 1, "the rest": 95}, "shares_of_the_highest_filled_state_percent": {"O 2p": 92, "Cl 3p": 5, "the rest": 3}, "shares_of_the_lowest_empty_state_percent": {"H 1s": 3, "O 2p": 1, "the rest": 97}}, "structure": {"cell": {"a": 6.401, "b": 4.204, "c": 8.165, "beta": 107.49}, "sites": [["K", "2e", 0.2181, 0.25, 0.46], ["K", "2e", 0.2109, 0.25, 0.891], ["O", "2e", 0.8035, 0.25, 0.326], ["H", "2e", 0.6457, 0.25, 0.2843], ["Cl", "2e", 0.6847, 0.25, 0.8032]], "relaxed_in": "r²SCAN", "starting_structure": "a calculated one, made by putting other elements into a structure from the Materials Project or the Crystallography Open Database and relaxing it with the learned potential PET-OMat"}, "ground_state": {"method": "r²SCAN", "program": "our DFT code", "energy_above_hull_meV_per_atom": 8, "magnetic_order": "none"}, "notes_on_the_results": {"notes": ["The highest energy at which K 3p holds most of the states is −11.47 eV, and the next band begins 7.55 eV above that.", "The rest of the states lies in shells that aren't named, such as most elements' outer s, or in no orbital, as between the atoms. At the conduction-band bottom it is so large that the named shells are a poor description. Most metals' empty p shells aren't projected on, so their neighbours' counts and shares take in part of that weight."]}, "run_times": {"this_property": ["Our DFT code, r²SCAN single point with density of states (10 atoms, 96 k-points, 819-point k-mesh for the density of states): 17 s on 16 vCPUs (Intel Xeon)."]}}